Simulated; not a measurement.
{"formula": "Ba3Gd2P4S16", "space_group": "Pbcn", "property": "relaxed structure and ground state", "method": {"name": "vdW-DF3-opt2", "program": "VASP 6.6.1", "in_general": "The crystal is relaxed with density functional theory in VASP, a plane-wave PAW code, using vdW-DF3-opt2, a nonlocal van der Waals functional, with spin. DFT starts from a learned potential's guess (PET-MAD or PET-OMat) where that lies near the starting structure, and from the starting structure too where the guess goes far. A few collinear magnetic orders are tried wherever a moment survives, and the relaxation keeps the starting symmetry unless such an order lowers it. All this is at 0 K, for perfectly ordered crystals, without zero-point energy, spin–orbit coupling or a Hubbard U. VASP gives the energies, forces and stresses, and our own optimiser moves the atoms and the cell, with the stress corrected for the finite cutoff."}, "values": {"volume_Å3_per_atom": 24.54, "density_g_per_cm3": 3.69, "formation_energy_eV_per_atom": -1.257, "band_gap_eV": 1.43, "least_direct_gap_eV": 1.43, "magnetic_order": "antiferromagnetic", "net_spin_moment_μB_per_formula_unit": 0.0, "largest_atomic_spin_moment_μB": 6.89}, "structure": {"cell": {"a": 19.021, "b": 10.229, "c": 12.612}, "sites": [["Ba", "4c", 0, 0.1197, 0.25], ["Ba", "8d", 0.2284, 0.215, 0.6141], ["Gd", "8d", 0.0744, 0.3705, 0.888], ["P", "8d", 0.104, 0.4955, 0.14], ["P", "8d", 0.1309, 0.0559, 0.9539], ["S", "8d", 0.0158, 0.3864, 0.1004], ["S", "8d", 0.0305, 0.1153, 0.9151], ["S", "8d", 0.0698, 0.316, 0.6681], ["S", "8d", 0.1459, 0.0649, 0.1173], ["S", "8d", 0.1497, 0.1259, 0.3965], ["S", "8d", 0.1542, 0.4326, 0.2714], ["S", "8d", 0.1713, 0.4944, 0.5142], ["S", "8d", 0.1943, 0.2025, 0.8889]], "relaxed_in": "vdW-DF3-opt2", "starting_structure": "a measured one from the Crystallography Open Database", "before_relaxation": {"space_group": "Pbcn", "cell": {"a": 19.127, "b": 10.28, "c": 12.648}, "sites": [["Ba", "4c", 0, 0.1196, 0.25], ["Ba", "8d", 0.2279, 0.2108, 0.6111], ["Gd", "8d", 0.0737, 0.3714, 0.8871], ["P", "8d", 0.1032, 0.4957, 0.1396], ["P", "8d", 0.131, 0.0597, 0.9517], ["S", "8d", 0.0167, 0.3871, 0.1005], ["S", "8d", 0.032, 0.1165, 0.9139], ["S", "8d", 0.0699, 0.3188, 0.6674], ["S", "8d", 0.1464, 0.0685, 0.1126], ["S", "8d", 0.1505, 0.1185, 0.3946], ["S", "8d", 0.1529, 0.4325, 0.2688], ["S", "8d", 0.1688, 0.4931, 0.5148], ["S", "8d", 0.193, 0.205, 0.8859]]}}, "measured": ["The calculation began from the structure of COD 4000672 (Klawitter et al., Chemistry of Materials, 2005, doi:10.1021/cm051860n)."], "notes_on_the_results": {"notes": ["Relaxed Ba₃Gd₂P₄S₁₆: space group Pbcn, 100 atoms in the primitive cell, 24.54 Å³ per atom, 3.69 g/cm³", "Neighbours: Ba1 has 8 S at 3.23 to 3.40 Å. Ba2 has 9 S at 3.21 to 3.53 Å. Gd has 8 S at 2.76 to 3.02 Å. P1 and P2 have 4 S at 2.02 to 2.09 Å. S1 and S3 have 1 P at 2.07 to 2.08 Å, 2 Gd at 2.83 to 3.02 Å and 1 Ba at 3.26 to 3.33 Å. S2 and S6 have 1 P at 2.02 to 2.06 Å, 1 Gd at 2.76 to 2.92 Å and 1 Ba at 3.23 to 3.35 Å. S4 has 1 P at 2.08 Å and 3 Ba (1 at 3.26, 1 at 3.28 and 1 at 3.29 Å). S5 has 1 P at 2.03 Å and 2 Ba at 3.26 and 3.40 Å. S7 and S8 have 1 P at 2.04 to 2.09 Å, 1 Gd at 2.80 to 2.86 Å and 2 Ba at 3.21 to 3.53 Å. The shortest Ba–P distance is 3.80 Å.", "Formation energy: −1.257 eV per atom, from bcc Ba (space group Im-3m), hcp Gd (space group P6_3/mmc, antiferromagnetic in vdW-DF3-opt2, unlike the real metal), black P (space group Cmce; measured enthalpies usually start from red P or else from white P, which lies higher) and orthorhombic S₈ (space group Fddd).", "Magnetism: antiferromagnetic, with no net moment. Spins are parallel out to 4.49 Å, and opposed in all of the Gd–Gd pairs at 4.80 Å. The spins form (010) layers 2.5 to 2.6 Å apart, two up and two down. The moments within atomic spheres, whose radii are about 0.4 of each atom's shortest bond and so grow with it, are Gd ±6.89 μB. A doubled cell would be over our limit of 80 atoms, so spins that are one cell apart were parallel in every start.", "This is the lowest state found from five collinear starts. On the structure relaxed from parallel spins, rougher runs with fewer k-points give the states these energies in meV per Gd, by the share of Gd–Gd pairs that are opposed: this order (none at 4.49 Å, all at 4.80 Å and all at 8.41 Å), −0.5; none at 4.49 Å, all at 4.80 Å and none at 8.41 Å, −0.5; all at 4.49 Å, all at 4.80 Å and all at 8.41 Å, −0.3; all at 4.49 Å, all at 4.80 Å and none at 8.41 Å, −0.3; parallel, 0. With the full k-points, and relaxed only where that promised a gain, this state lies 0.5 meV per Gd below parallel spins. Relaxing this order promised next to no gain, so its structure is the one to which the parallel start relaxed.", "Band gap (vdW-DF3-opt2): 1.43 eV, direct, at Γ. The conduction bands are as low at the zone-boundary point k = (0, 0.5, 0), to within 0.01 eV. Here k is in the reciprocal axes of the conventional cell."]}, "run_times": {"this_calculation": ["The learned potential PET-OMat, first guess at the structure, which DFT may not use (100 atoms): 11 s on 4 vCPUs (AMD EPYC).", "VASP, vdW-DF3-opt2 single point, 8 runs (100 atoms, spin-polarised): from 28 min (4 k-points, light settings) to 90 min (12 k-points) on 32 vCPUs, summing to 6.7 h.", "The learned potential PET-OMat, finite-difference Hessian to precondition DFT's relaxation (100 atoms): 25 s on 4 vCPUs (AMD EPYC).", "VASP, vdW-DF3-opt2 relaxation (100 atoms, 4 k-points, spin-polarised, 4 steps): 2.4 h on 32 vCPUs (AMD EPYC).", "VASP, vdW-DF3-opt2 single point with band energies (100 atoms, 12 k-points, bands at 29 k-points, spin-polarised): 5.4 h on 32 vCPUs (AMD EPYC).", "Together these used 465 vCPU-hours."]}}